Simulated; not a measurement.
{"material": "amorphous Si₇₉Ca₂₁ oxide", "family": "silicate glasses and oxynitrides", "design": {"base": "Si", "second": "Ca", "second_percent": 21, "third": null, "third_percent": 0, "fourth": null, "fourth_percent": 0, "nitrogen": 0}, "nominal_atomic_percent": {"Ca": 7.53, "O": 64.16, "Si": 28.32}, "method": "One cell of this glass, which learned potentials quenched from the melt and DFT then relaxed. One cell's values scatter about the glass's. Springs kept the hot anions from pairing. So fast a quench leaves more disorder than a real glass has, and the composition may really crystallise or unmix. VASP then calculated the cells in r²SCAN+rVV10 at one k-point, without spin. A cell counts as relaxed if no force is over 0.15 eV/Å. A learned potential proposes how the ions follow a strain or a field, and directions in which it slides are pinned. That can leave one cell's modulus a fifth too high. The moduli are Voigt's averages, an upper bound. Neighbours are counted within 1.32 times the cation's usual distance to its three nearest anions, and their means are over the cations. The mean bond length averages each kind of bond's median. The formation energy is from the elements' crystals and molecules, whose runs had their own cutoff and k-meshes, with no correction. The electrons' responses are plain r²SCAN's. The spectrum is of independent electrons on a finer mesh, with the empty bands raised by HSE06's shift. Tauc's line is fitted where α is 30,000 to 200,000 per cm, and no gap is given where it ends well below the cells' lowest transitions. The index is at 633 nm, from ε∞ in a finite field, with that spectrum's dispersion.", "check_against_measurements": {"summary": "Against measurements on dense films and bulk glasses of oxides and oxynitrides, this method's mean error, and its root-mean-square error in a change, were: density 1% low and 5% (45 cases); Young's modulus 18% low and 21% (29 cases); index 1% high and 3% (34 cases); dielectric constant κ 3% low and 37% (76 cases); Tauc gap 13% low and 23% (31 cases, and 1 with no value). Over amorphous materials of all sorts, they were 1% high and 2% for 50 bond lengths, and 1% high and 13% for 53 coordination numbers. No formation energy or thermal conductivity was compared.", "properties": {"density": {"bar": "met", "least_change_taken_as_resolved": "12%"}, "Young's modulus": {"bar": "missed, with an error in a change of 21% (23% among films), against a bar of 11% and 64% for predicting no change", "least_change_taken_as_resolved": "26%"}, "refractive index": {"bar": "missed, with an error in a change of 4.1% among films, against a bar of 3.5% and 19% for predicting no change", "least_change_taken_as_resolved": "7%"}, "dielectric constant κ": {"bar": "missed, with an error in a change of 37% (45% among films), against a bar of 15% and 90% for predicting no change", "least_change_taken_as_resolved": "57%"}, "Tauc gap": {"bar": "missed, with an error in a change of 23%, against a bar of 9% and 39% for predicting no change", "least_change_taken_as_resolved": "26%"}, "mean bond length": {"bar": "missed, with an error in a change of 2.7% among films, against a bar of 2% and 22% for predicting no change", "least_change_taken_as_resolved": "4%"}, "mean coordination number": {"bar": "missed, with an error in a change of 13% (15% among films), against a bar of 10% and 69% for predicting no change", "least_change_taken_as_resolved": "17%"}}}, "atoms_in_the_cell": {"Ca": 7, "O": 63, "Si": 28}, "density_g_per_cm3": 2.315, "youngs_modulus_gpa": 66.017, "mean_coordination": 4.4, "mean_bond_length_angstrom": 1.833, "formation_energy_ev_per_atom": -3.039, "bulk_modulus_gpa": 40.432, "shear_modulus_gpa": 26.883, "failures": [], "structure_from_the_learned_potential": {"cubic_cell_side_angstrom": 11.455, "positions_angstrom": {"Ca": [[11.258, 11.232, 1.681], [1.236, 7.466, 5.16], [9.952, 6.114, 7.146], [10.402, 8.499, 9.655], [8.188, 11.203, 4.518], [3.668, 1.0, 0.448], [2.803, 9.107, 2.497]], "O": [[5.328, 6.835, 7.99], [6.112, 5.016, 0.238], [0.928, 3.129, 3.062], [11.125, 7.129, 3.205], [10.584, 1.452, 7.291], [7.524, 6.255, 6.407], [7.629, 3.251, 10.48], [6.272, 2.625, 8.234], [7.608, 10.054, 0.255], [8.836, 3.263, 8.11], [2.572, 7.02, 7.553], [4.384, 3.05, 0.754], [7.605, 7.592, 1.281], [3.682, 5.72, 0.712], [9.632, 10.568, 6.417], [4.153, 10.933, 2.057], [5.743, 8.459, 10.786], [3.876, 8.718, 8.992], [8.72, 5.311, 0.215], [6.047, 7.176, 4.536], [1.879, 4.71, 8.52], [10.919, 5.483, 5.228], [0.221, 1.038, 10.832], [1.027, 0.684, 4.127], [0.81, 11.001, 6.49], [7.174, 5.105, 8.65], [2.111, 6.67, 10.185], [2.12, 2.728, 10.224], [3.342, 8.341, 0.211], [8.196, 1.755, 3.798], [0.616, 9.173, 1.765], [0.227, 3.55, 0.508], [7.741, 3.451, 1.712], [0.09, 6.734, 8.563], [9.413, 1.091, 9.578], [3.152, 0.18, 5.605], [10.358, 4.745, 2.64], [8.668, 6.36, 4.046], [9.085, 8.325, 7.89], [6.8, 10.46, 2.694], [10.358, 7.334, 0.669], [1.778, 9.594, 4.486], [3.641, 2.873, 8.007], [7.925, 0.954, 1.226], [11.1, 3.108, 9.387], [4.143, 4.464, 9.975], [11.039, 10.737, 8.728], [8.372, 7.747, 10.52], [10.096, 2.19, 1.997], [8.151, 8.647, 5.376], [1.765, 1.069, 1.689], [4.355, 8.423, 6.27], [4.818, 9.315, 3.872], [1.44, 6.817, 1.279], [9.277, 10.574, 2.53], [5.415, 4.569, 6.756], [10.287, 10.34, 11.133], [10.725, 8.119, 5.942], [4.946, 2.16, 5.931], [3.311, 7.247, 4.11], [5.414, 0.392, 4.259], [3.282, 2.041, 3.797], [4.136, 10.713, 10.661]], "Si": [[2.951, 3.709, 9.201], [5.262, 10.68, 3.133], [4.275, 9.179, 10.517], [6.327, 5.736, 7.418], [0.555, 2.639, 10.667], [1.61, 6.298, 8.703], [4.594, 7.948, 4.71], [2.666, 6.846, 0.22], [4.164, 1.222, 4.894], [1.812, 1.753, 3.126], [7.191, 8.541, 11.414], [8.444, 2.099, 2.286], [7.429, 3.524, 8.914], [7.587, 7.133, 4.992], [11.143, 3.441, 2.068], [10.253, 5.865, 3.843], [10.551, 0.05, 10.13], [4.037, 7.777, 7.713], [4.566, 4.469, 0.138], [10.89, 11.314, 7.195], [8.819, 6.884, 0.424], [9.44, 8.884, 6.447], [0.122, 7.677, 1.733], [1.706, 11.028, 5.139], [7.502, 4.222, 0.335], [7.995, 10.84, 1.616], [9.987, 2.246, 8.579], [5.05, 3.054, 7.237]]}}, "structure_relaxed_by_dft": {"cubic_cell_side_angstrom": 11.418, "positions_angstrom": {"Ca": [[11.221, 11.214, 1.678], [1.238, 7.42, 5.158], [9.894, 6.061, 7.126], [10.378, 8.469, 9.628], [8.146, 11.106, 4.503], [3.662, 1.015, 0.432], [2.786, 9.07, 2.491]], "O": [[5.305, 6.839, 7.983], [6.107, 5.007, 0.248], [0.932, 3.146, 3.076], [11.09, 7.122, 3.206], [10.558, 1.466, 7.255], [7.49, 6.235, 6.397], [7.613, 3.222, 10.465], [6.26, 2.605, 8.217], [7.577, 10.01, 0.22], [8.811, 3.278, 8.081], [2.548, 6.992, 7.523], [4.383, 3.047, 0.783], [7.571, 7.559, 1.273], [3.675, 5.714, 0.713], [9.598, 10.535, 6.393], [4.106, 10.903, 2.047], [5.709, 8.408, 10.733], [3.828, 8.716, 8.951], [8.716, 5.274, 0.226], [6.015, 7.143, 4.518], [1.88, 4.677, 8.485], [10.888, 5.455, 5.224], [0.205, 1.039, 10.809], [1.036, 0.677, 4.093], [0.817, 10.976, 6.468], [7.14, 5.097, 8.656], [2.091, 6.64, 10.152], [2.123, 2.711, 10.208], [3.316, 8.337, 0.196], [8.187, 1.695, 3.795], [0.614, 9.168, 1.761], [0.234, 3.566, 0.516], [7.72, 3.43, 1.738], [0.068, 6.689, 8.532], [9.372, 1.096, 9.536], [3.162, 0.18, 5.577], [10.315, 4.745, 2.633], [8.64, 6.356, 4.034], [9.044, 8.3, 7.881], [6.771, 10.413, 2.641], [10.322, 7.323, 0.672], [1.782, 9.549, 4.479], [3.635, 2.83, 7.988], [7.933, 0.942, 1.201], [11.066, 3.113, 9.367], [4.143, 4.443, 9.949], [10.998, 10.706, 8.7], [8.344, 7.696, 10.469], [10.081, 2.182, 2.001], [8.108, 8.628, 5.367], [1.753, 1.112, 1.657], [4.319, 8.396, 6.233], [4.807, 9.284, 3.85], [1.436, 6.81, 1.285], [9.251, 10.502, 2.516], [5.376, 4.566, 6.763], [10.233, 10.302, 11.107], [10.68, 8.084, 5.918], [4.953, 2.16, 5.899], [3.285, 7.219, 4.058], [5.415, 0.393, 4.219], [3.285, 2.044, 3.773], [4.165, 10.705, 10.613]], "Si": [[2.952, 3.681, 9.175], [5.242, 10.643, 3.098], [4.259, 9.163, 10.471], [6.299, 5.727, 7.42], [0.555, 2.637, 10.648], [1.591, 6.261, 8.671], [4.565, 7.916, 4.676], [2.655, 6.832, 0.217], [4.172, 1.225, 4.863], [1.813, 1.767, 3.108], [7.16, 8.495, 11.355], [8.432, 2.074, 2.29], [7.408, 3.514, 8.901], [7.551, 7.111, 4.98], [11.114, 3.447, 2.073], [10.221, 5.855, 3.844], [10.5, 0.052, 10.101], [4.007, 7.763, 7.683], [4.562, 4.462, 0.151], [10.855, 11.287, 7.165], [8.791, 6.848, 0.425], [9.403, 8.853, 6.437], [0.117, 7.67, 1.735], [1.713, 10.992, 5.118], [7.487, 4.196, 0.355], [7.983, 10.786, 1.582], [9.961, 2.256, 8.546], [5.041, 3.036, 7.217]]}}, "run_times": ["melt and quench on the learned potential PET-MAD-S 1.6 (with VASP's single points, to correct its pressure), 6 runs (98 to 100 atoms): 5,579 to 7,025 s each on 4 vCPUs (AMD EPYC).", "r²SCAN+rVV10 relaxation in VASP, 6 runs (98 to 100 atoms): 302 to 775 s each on 16 vCPUs (AMD EPYC, Intel Xeon).", "r²SCAN response to a field in VASP, 4 runs (98 to 100 atoms): 1,604 to 2,523 s each on 16 vCPUs (AMD EPYC, Intel Xeon).", "r²SCAN+rVV10 force constants in VASP, 4 runs (98 to 100 atoms): 427 to 807 s each on 16 vCPUs (AMD EPYC, Intel Xeon).", "r²SCAN+rVV10 elastic constants in VASP, with no result: 1,129 s on 16 vCPUs (AMD EPYC).", "HSE06 levels in VASP, 4 runs (98 to 100 atoms): 135 to 152 s each on 16 vCPUs (AMD EPYC, Intel Xeon).", "r²SCAN optical spectrum in VASP, 4 runs (98 to 100 atoms): 408 to 757 s each on 16 vCPUs (AMD EPYC).", "r²SCAN response to a field in VASP (again, by damped steps, as the Born charges had missed their sum rule) (100 atoms): 3,127 s on 16 vCPUs (AMD EPYC).", "r²SCAN+rVV10 elastic constants in VASP, 5 runs (98 to 100 atoms): 879 to 1,161 s each on 16 vCPUs (AMD EPYC, Intel Xeon)."]}